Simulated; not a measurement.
{"formula": "Li2Ba2Cd", "space_group": "Immm", "property": "electric field gradients and quadrupole couplings", "method": {"name": "r²SCAN", "program": "dft", "known_error": "These runs use the DFT code's usual PAW data, as the ground state did."}, "notes": ["The gradients are for atoms at rest. Vzz is the tensor's principal value of largest size. A coupling is the size of eQVzz/h, for the isotope's tabulated quadrupole moment Q (Stone, IAEA, INDC(NDS)-0833, 2021).", "The gradients are those of the magnetic state, whose order, uneven filling of the orbitals or slight distortion can give a site a gradient or an asymmetry that the structure's symmetry forbids. Where it makes a site's atoms differ, the largest is given. An NQR line leaves out the hyperfine field of that order, which would split it.", "The remaining notes are on the crystal's structure and ground state.", "r²SCAN can give a metal moments that are too large, or that the real one lacks, and can choose the wrong order."], "caution": "Some of these results are doubtful; see the notes after them.", "values": {"sites": {"Li": {"Vzz_1e21_V_per_m2": 0.11, "asymmetry": 0.88, "Vzz_axis": "along c", "isotope": "7Li", "quadrupole_coupling_size_MHz": 0.102, "highest_NQR_line_MHz": 0.057}, "Ba": {"Vzz_1e21_V_per_m2": 2.18, "asymmetry": 0.82, "isotope": "137Ba", "quadrupole_coupling_size_MHz": 12.4, "highest_NQR_line_MHz": 6.88}, "Cd": {"Vzz_1e21_V_per_m2": -7.49, "asymmetry": 0.26}}}, "structure": {"cell": {"a": 5.369, "b": 6.026, "c": 11.017}, "sites": [["Li", "4g", 0, 0.2341, 0], ["Ba", "4i", 0, 0, 0.3062], ["Cd", "2b", 0, 0.5, 0.5]], "relaxed_in": "r²SCAN", "starting_structure": "a calculated one from the Alexandria database"}, "ground_state": {"method": "r²SCAN", "program": "dft", "energy_above_hull_meV_per_atom": null, "magnetic_order": "ferromagnetic"}, "notes_on_the_results": {"notes": ["At Ba and Cd, a coarser mesh of k-points may change the gradient by up to a quarter, or by 0.04 × 10²¹ V/m² where it is small.", "Where the asymmetry is near 1, Vzz's sign and axis say little.", "The remaining notes are on the crystal's structure and ground state.", "We don't give the energy above the hull, which is in doubt."]}, "run_times": {"this_property": ["r²SCAN single point with electric field gradients (5 atoms, 2,400 k-points, spin-polarised): 5.6 min on 4 vCPUs (Intel Xeon).", "r²SCAN single point with electric field gradients on a coarser k-mesh as a check (5 atoms, 1,152 k-points, spin-polarised): 1.7 min on 4 vCPUs (Intel Xeon).", "Together these used 29 vCPU-minutes."]}}